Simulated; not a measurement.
{"material": "amorphous Ta₀.₆Hf₀.₄O₂.₃ on GaAs", "family": "amorphous insulators on silicon, germanium and other cubic channels", "design": {"channel": "GaAs", "host": "Ta", "guest": "Hf", "share": 0.4, "nitrogen": 0}, "what": "one periodic stack of amorphous Ta₀.₆Hf₀.₄O₂.₃ and GaAs(001), with two interfaces", "formula": "Ga48Hf15Ta22As40O97", "method": "A stack is periodic, with two abrupt interfaces on GaAs(001), and has no native oxide, interlayer, hydrogen or fixed charge. Both of the channel's faces end in Ga. The insulator has just enough extra anions to take the electrons of the faces' cut bonds. The insulator was melted and quenched between the faces by the learned potential PET-MAD, with every mass set to 25 u, under restraints that keep the channel whole, its back bonds free of anions, the anions apart and the film unpolarised. Then r²SCAN relaxed it for up to about eight steps at one k-point, with the channel's inner planes held, and lined up the two sides by the potentials at their atoms. The insulator's edges are medians over 6 cells of the glass alone, which PET-MAD quenched and r²SCAN relaxed. They are from PBE0 with 1/ε∞ of exact exchange, in one snapshot of PET-MAD's zero-point and 300 K vibrations. The channel's edges are HSE06's at r²SCAN's lattice, with the valence edge raised as spin–orbit coupling raises r²SCAN's. The code is our DFT code, but for the channel's lattice and spin–orbit shift and the glass's ε∞, which are VASP's.", "check_against_measurements": {"summary": "This method failed its check, against internal photoemission from one group on 12 channels and photoemission from seven groups on silicon. Between channels, a change in the insulator's conduction edge over the channel's valence edge was 0.68 eV off (root mean square), where 0.5 was allowed and predicting no change gives 0.70. A change of insulator was 0.69 eV off for electrons, against 0.64, and 0.87 for holes, against 0.92. Without silica, both were about twice as far off as predicting no change. Against internal photoemission, the conduction edges of insulators other than silica lay 0.5 eV too low on silicon, on average, and 0.5 eV too high on germanium. Barriers for holes were 0.7 eV too high on average, and Al₂O₃'s and HfO₂'s on silicon 0.9 to 2.3 eV too high. Nine of the alloy channels weren't compared, SiGe among them. The channel's gap, which the barrier for electrons subtracts, is unchecked, as are the density, the permittivity and the bonds.", "properties": {}}, "caveats": ["The potential feels no long-range field, and it sets where the ions near the interface end up, and so the interface's dipole. Melting eight pairs again in r²SCAN moved their mean barriers by up to 0.7 eV, and the standard errors leave that out.", "A stack has a gap if r²SCAN gives it over 0.3 eV at its one k-point. The others are averaged in, and the mean is unsound if they are the majority.", "By our own rule, a cell is partly crystallised if its cations' strongest Bragg peak is over half a perfect crystal's. Glassy ones have 0.15 to 0.4 of it, and some lie between.", "The hybrid's gaps of these glasses can miss those of real films by about 2 eV either way. Silica's is 9.9 eV against a measured 8.9 (Afanas'ev and Stesmans, 2000)."], "this_stack": {"electron_barrier_ev": 1.001, "hole_barrier_ev": 3.399, "r2scan_gap_at_one_k_point_ev": 1.488}, "mean_of_all_stacks": {"electron_barrier_ev": 1.316, "hole_barrier_ev": 3.085, "percent_with_a_gap": 100.0}, "partly_crystallised": false, "strongest_bragg_peak_of_the_cations": 0.222, "mean_atom_of_the_channel_faces": {"bonds_to_insulator_anions": 2.062, "bonds_to_insulator_cations": 0.062, "bonds_along_the_face": 0.0, "share_with_under_four_bonds": 0.062}, "largest_force_left_ev_angstrom": 0.098, "quench_ps": 13.8, "structure_from_learned_potential": {"lattice_angstrom": [[11.336, 0.0, 0.0], [0.0, 11.336, 0.0], [0.0, 0.0, 31.738]], "sites_fractional": [["Ga", 0.0006, 0.0077, 0.4493], ["Ga", 0.2844, 0.3039, 0.447], ["Ga", 0.9509, 0.4879, 0.4487], ["Ga", 0.2613, 0.8017, 0.4693], ["Ga", 0.4748, 0.9969, 0.4389], ["Ga", 0.7708, 0.258, 0.4458], ["Ga", 0.4998, 0.5206, 0.4416], ["Ga", 0.6818, 0.7336, 0.4513], ["As", 0.1156, 0.3865, 0.4075], ["As", 0.3658, 0.1434, 0.4003], ["As", 0.126, 0.8719, 0.4079], ["As", 0.3594, 0.6416, 0.4048], ["As", 0.6252, 0.3739, 0.4036], ["As", 0.8804, 0.1259, 0.4003], ["As", 0.6049, 0.8689, 0.3978], ["As", 0.8527, 0.6363, 0.4065], ["Ga", 0.0046, 0.253, 0.3576], ["Ga", 0.2432, 0.9987, 0.3593], ["Ga", 0.9988, 0.7484, 0.361], ["Ga", 0.2489, 0.5069, 0.3597], ["Ga", 0.5037, 0.2534, 0.3568], ["Ga", 0.7464, 0.9981, 0.3578], ["Ga", 0.4881, 0.7398, 0.3552], ["Ga", 0.7483, 0.5001, 0.3586], ["As", 0.125, 0.125, 0.3125], ["As", 0.375, 0.375, 0.3125], ["As", 0.125, 0.625, 0.3125], ["As", 0.375, 0.875, 0.3125], ["As", 0.625, 0.125, 0.3125], ["As", 0.875, 0.375, 0.3125], ["As", 0.625, 0.625, 0.3125], ["As", 0.875, 0.875, 0.3125], ["Ga", 0.0, 0.0, 0.2679], ["Ga", 0.25, 0.25, 0.2679], ["Ga", 0.0, 0.5, 0.2679], ["Ga", 0.25, 0.75, 0.2679], ["Ga", 0.5, 0.0, 0.2679], ["Ga", 0.75, 0.25, 0.2679], ["Ga", 0.5, 0.5, 0.2679], ["Ga", 0.75, 0.75, 0.2679], ["As", 0.125, 0.375, 0.2232], ["As", 0.375, 0.125, 0.2232], ["As", 0.125, 0.875, 0.2232], ["As", 0.375, 0.625, 0.2232], ["As", 0.625, 0.375, 0.2232], ["As", 0.875, 0.125, 0.2232], ["As", 0.625, 0.875, 0.2232], ["As", 0.875, 0.625, 0.2232], ["Ga", 0.0, 0.25, 0.1786], ["Ga", 0.25, 0.0, 0.1786], ["Ga", 0.0, 0.75, 0.1786], ["Ga", 0.25, 0.5, 0.1786], ["Ga", 0.5, 0.25, 0.1786], ["Ga", 0.75, 0.0, 0.1786], ["Ga", 0.5, 0.75, 0.1786], ["Ga", 0.75, 0.5, 0.1786], ["As", 0.125, 0.125, 0.1339], ["As", 0.375, 0.375, 0.1339], ["As", 0.125, 0.625, 0.1339], ["As", 0.375, 0.875, 0.1339], ["As", 0.625, 0.125, 0.1339], ["As", 0.875, 0.375, 0.1339], ["As", 0.625, 0.625, 0.1339], ["As", 0.875, 0.875, 0.1339], ["Ga", 0.0013, 0.0052, 0.0893], ["Ga", 0.2496, 0.2488, 0.0886], ["Ga", 0.0032, 0.5008, 0.0913], ["Ga", 0.2511, 0.7551, 0.0874], ["Ga", 0.5007, 0.0011, 0.0868], ["Ga", 0.7463, 0.2478, 0.0897], ["Ga", 0.4998, 0.499, 0.0892], ["Ga", 0.7452, 0.754, 0.0915], ["As", 0.1332, 0.3851, 0.0442], ["As", 0.3814, 0.1364, 0.042], ["As", 0.1348, 0.895, 0.0454], ["As", 0.3838, 0.6277, 0.0437], ["As", 0.6237, 0.3707, 0.0452], ["As", 0.873, 0.1285, 0.043], ["As", 0.6324, 0.8742, 0.0419], ["As", 0.876, 0.6302, 0.0522], ["Ga", 0.9655, 0.2977, 0.01], ["Ga", 0.2822, 0.9972, 0.9967], ["Ga", 0.9832, 0.7808, 0.0133], ["Ga", 0.2635, 0.5073, 0.9961], ["Ga", 0.4801, 0.282, 0.9948], ["Ga", 0.7805, 0.9761, 0.9976], ["Ga", 0.5518, 0.7072, 0.0007], ["Ga", 0.7711, 0.4889, 0.0095], ["O", 0.4185, 0.3412, 0.8813], ["Ta", 0.253, 0.5354, 0.6083], ["O", 0.3525, 0.8573, 0.9866], ["O", 0.6259, 0.7119, 0.5692], ["O", 0.5847, 0.2935, 0.5383], ["O", 0.0741, 0.0386, 0.8853], ["O", 0.7996, 0.719, 0.6608], ["Hf", 0.6214, 0.4291, 0.7543], ["Ta", 0.3745, 0.9973, 0.598], ["O", 0.7204, 0.2619, 0.8542], ["Hf", 0.3885, 0.7964, 0.9289], ["Hf", 0.3508, 0.4794, 0.9127], ["O", 0.4309, 0.8575, 0.5791], ["O", 0.5194, 0.0694, 0.6252], ["O", 0.8434, 0.3878, 0.477], ["Ta", 0.5874, 0.1562, 0.5812], ["Ta", 0.5814, 0.0717, 0.916], ["O", 0.5982, 0.0584, 0.4695], ["O", 0.8689, 0.8785, 0.7341], ["Ta", 0.4674, 0.6874, 0.5493], ["Ta", 0.1129, 0.4133, 0.8475], ["Ta", 0.2687, 0.6384, 0.7038], ["Hf", 0.4657, 0.115, 0.8077], ["O", 0.3146, 0.4, 0.5827], ["O", 0.529, 0.3112, 0.6226], ["O", 0.6881, 0.5842, 0.7353], ["Hf", 0.7888, 0.3293, 0.5365], ["O", 0.3996, 0.9481, 0.7768], ["O", 0.5538, 0.2029, 0.9518], ["O", 0.3462, 0.9515, 0.4757], ["O", 0.2284, 0.8715, 0.907], ["O", 0.1481, 0.9775, 0.7278], ["O", 0.3749, 0.6432, 0.5963], ["O", 0.0566, 0.5515, 0.8132], ["O", 0.6847, 0.8382, 0.4962], ["O", 0.1584, 0.6054, 0.5654], ["O", 0.1666, 0.4935, 0.9466], ["Hf", 0.5722, 0.3756, 0.8592], ["O", 0.6611, 0.5457, 0.6413], ["Ta", 0.8418, 0.0281, 0.8877], ["O", 0.8827, 0.4009, 0.9769], ["O", 0.7704, 0.183, 0.4996], ["O", 0.2981, 0.0698, 0.8446], ["O", 0.6158, 0.356, 0.6934], ["Ta", 0.2123, 0.1214, 0.8927], ["Hf", 0.4224, 0.3613, 0.532], ["O", 0.147, 0.7034, 0.7366], ["O", 0.3229, 0.1678, 0.7722], ["Hf", 0.9879, 0.2712, 0.7695], ["O", 0.4799, 0.5235, 0.5394], ["O", 0.8787, 0.9681, 0.4847], ["O", 0.2537, 0.0945, 0.9483], ["Hf", 0.7539, 0.642, 0.6], ["O", 0.5208, 0.5411, 0.8915], ["O", 0.5933, 0.6169, 0.4739], ["O", 0.7363, 0.2383, 0.5937], ["O", 0.8493, 0.0898, 0.8318], ["O", 0.1418, 0.8762, 0.8201], ["O", 0.386, 0.7538, 0.7104], ["O", 0.4361, 0.6698, 0.783], ["O", 0.4025, 0.4085, 0.4696], ["Ta", 0.7701, 0.7265, 0.7169], ["Ta", 0.042, 0.6778, 0.534], ["O", 0.4282, 0.1267, 0.5561], ["O", 0.0705, 0.6955, 0.8905], ["O", 0.6559, 0.5765, 0.9817], ["O", 0.9514, 0.32, 0.8309], ["O", 0.8504, 0.6164, 0.9316], ["Hf", 0.8583, 0.3323, 0.8877], ["O", 0.9952, 0.4503, 0.8927], ["O", 0.4378, 0.3931, 0.7355], ["O", 0.8625, 0.139, 0.7524], ["Hf", 0.1656, 0.1075, 0.676], ["O", 0.6257, 0.8169, 0.7226], ["O", 0.1047, 0.4504, 0.6264], ["O", 0.1, 0.1974, 0.628], ["O", 0.0593, 0.6709, 0.9803], ["Ta", 0.6826, 0.6074, 0.9194], ["O", 0.2877, 0.2516, 0.5036], ["Ta", 0.9677, 0.0075, 0.7353], ["O", 0.7684, 0.4715, 0.577], ["Hf", 0.2671, 0.3202, 0.7443], ["Hf", 0.2143, 0.0105, 0.7857], ["O", 0.1966, 0.6547, 0.6534], ["Ta", 0.093, 0.8589, 0.8754], ["Ta", 0.0045, 0.3261, 0.6167], ["O", 0.5676, 0.7355, 0.9424], ["O", 0.366, 0.7266, 0.5054], ["O", 0.1555, 0.3327, 0.7961], ["O", 0.1233, 0.7963, 0.5056], ["O", 0.9102, 0.6995, 0.569], ["O", 0.7641, 0.3296, 0.7706], ["O", 0.0576, 0.0953, 0.7857], ["O", 0.5789, 0.5032, 0.8135], ["O", 0.3761, 0.3953, 0.9714], ["O", 0.2868, 0.0067, 0.6494], ["Ta", 0.536, 0.6725, 0.8354], ["O", 0.8761, 0.3525, 0.6523], ["O", 0.9883, 0.055, 0.6812], ["Ta", 0.0438, 0.5726, 0.7559], ["O", 0.9073, 0.6581, 0.7464], ["O", 0.5141, 0.1398, 0.8667], ["O", 0.6846, 0.6877, 0.868], ["O", 0.594, 0.805, 0.805], ["O", 0.7136, 0.4391, 0.9014], ["O", 0.1659, 0.2764, 0.8836], ["Ta", 0.4476, 0.3591, 0.6727], ["Ta", 0.4879, 0.8117, 0.7571], ["O", 0.3582, 0.4992, 0.6647], ["O", 0.3261, 0.2506, 0.6836], ["O", 0.8898, 0.1799, 0.9126], ["O", 0.7376, 0.0346, 0.9452], ["O", 0.9821, 0.4262, 0.7405], ["O", 0.9232, 0.8837, 0.8856], ["O", 0.2332, 0.0123, 0.5655], ["O", 0.4755, 0.9601, 0.9271], ["O", 0.109, 0.0815, 0.4822], ["O", 0.2405, 0.5026, 0.8632], ["O", 0.4237, 0.7469, 0.8668], ["O", 0.6735, 0.0289, 0.5582], ["O", 0.211, 0.4954, 0.7346], ["O", 0.6244, 0.0653, 0.7841], ["Hf", 0.2575, 0.0774, 0.5095], ["O", 0.8927, 0.8746, 0.9815], ["Ta", 0.7349, 0.1792, 0.7988], ["O", 0.9523, 0.3154, 0.5615], ["Ta", 0.7229, 0.9972, 0.5014], ["Ta", 0.0236, 0.59, 0.9321], ["O", 0.0067, 0.5633, 0.4962], ["O", 0.6869, 0.9936, 0.8739], ["Hf", 0.7058, 0.3828, 0.6347], ["O", 0.122, 0.2352, 0.7217], ["O", 0.3473, 0.6317, 0.9455], ["O", 0.5584, 0.2743, 0.7996]]}, "structure_after_r2scan": {"lattice_angstrom": [[11.336, 0.0, 0.0], [0.0, 11.336, 0.0], [0.0, 0.0, 31.738]], "sites_fractional": [["Ga", 0.0054, 0.0084, 0.4483], ["Ga", 0.2858, 0.2983, 0.4455], ["Ga", 0.9539, 0.4839, 0.4467], ["Ga", 0.2671, 0.7944, 0.4672], ["Ga", 0.4805, 0.9931, 0.4375], ["Ga", 0.771, 0.2544, 0.4445], ["Ga", 0.5032, 0.5174, 0.4394], ["Ga", 0.6887, 0.7286, 0.448], ["As", 0.1175, 0.3835, 0.4067], ["As", 0.3689, 0.1406, 0.3996], ["As", 0.1269, 0.8703, 0.4075], ["As", 0.3597, 0.6399, 0.4046], ["As", 0.6272, 0.3711, 0.4025], ["As", 0.8823, 0.1246, 0.3995], ["As", 0.6075, 0.8661, 0.3961], ["As", 0.8573, 0.634, 0.405], ["Ga", 0.0051, 0.2531, 0.3571], ["Ga", 0.2435, 0.9979, 0.3593], ["Ga", 0.0002, 0.7488, 0.3603], ["Ga", 0.2482, 0.5059, 0.3593], ["Ga", 0.5042, 0.2528, 0.3561], ["Ga", 0.7471, 0.9977, 0.3576], ["Ga", 0.4869, 0.739, 0.3546], ["Ga", 0.749, 0.4997, 0.3579], ["As", 0.125, 0.125, 0.3125], ["As", 0.375, 0.375, 0.3125], ["As", 0.125, 0.625, 0.3125], ["As", 0.375, 0.875, 0.3125], ["As", 0.625, 0.125, 0.3125], ["As", 0.875, 0.375, 0.3125], ["As", 0.625, 0.625, 0.3125], ["As", 0.875, 0.875, 0.3125], ["Ga", 0.0, 0.0, 0.2679], ["Ga", 0.25, 0.25, 0.2679], ["Ga", 0.0, 0.5, 0.2679], ["Ga", 0.25, 0.75, 0.2679], ["Ga", 0.5, 0.0, 0.2679], ["Ga", 0.75, 0.25, 0.2679], ["Ga", 0.5, 0.5, 0.2679], ["Ga", 0.75, 0.75, 0.2679], ["As", 0.125, 0.375, 0.2232], ["As", 0.375, 0.125, 0.2232], ["As", 0.125, 0.875, 0.2232], ["As", 0.375, 0.625, 0.2232], ["As", 0.625, 0.375, 0.2232], ["As", 0.875, 0.125, 0.2232], ["As", 0.625, 0.875, 0.2232], ["As", 0.875, 0.625, 0.2232], ["Ga", 0.0, 0.25, 0.1786], ["Ga", 0.25, 0.0, 0.1786], ["Ga", 0.0, 0.75, 0.1786], ["Ga", 0.25, 0.5, 0.1786], ["Ga", 0.5, 0.25, 0.1786], ["Ga", 0.75, 0.0, 0.1786], ["Ga", 0.5, 0.75, 0.1786], ["Ga", 0.75, 0.5, 0.1786], ["As", 0.125, 0.125, 0.1339], ["As", 0.375, 0.375, 0.1339], ["As", 0.125, 0.625, 0.1339], ["As", 0.375, 0.875, 0.1339], ["As", 0.625, 0.125, 0.1339], ["As", 0.875, 0.375, 0.1339], ["As", 0.625, 0.625, 0.1339], ["As", 0.875, 0.875, 0.1339], ["Ga", 0.0027, 0.0031, 0.0885], ["Ga", 0.2531, 0.2451, 0.089], ["Ga", 0.0046, 0.4993, 0.0915], ["Ga", 0.2556, 0.7485, 0.0879], ["Ga", 0.5029, 0.9978, 0.0867], ["Ga", 0.7501, 0.2438, 0.089], ["Ga", 0.5044, 0.4934, 0.0885], ["Ga", 0.7452, 0.7534, 0.0913], ["As", 0.1403, 0.3855, 0.0453], ["As", 0.3766, 0.1232, 0.0414], ["As", 0.1325, 0.8814, 0.0453], ["As", 0.3868, 0.6205, 0.0428], ["As", 0.6256, 0.3602, 0.0427], ["As", 0.876, 0.1256, 0.0402], ["As", 0.6323, 0.8677, 0.0395], ["As", 0.8759, 0.6282, 0.0521], ["Ga", 0.9778, 0.297, 0.0102], ["Ga", 0.2755, 0.9761, 0.9971], ["Ga", 0.9832, 0.7705, 0.0097], ["Ga", 0.2671, 0.5021, 0.9935], ["Ga", 0.4778, 0.2617, 0.9938], ["Ga", 0.7847, 0.9657, 0.9961], ["Ga", 0.5488, 0.6998, 0.9981], ["Ga", 0.7745, 0.4856, 0.0097], ["O", 0.3987, 0.3092, 0.8798], ["Ta", 0.2506, 0.5215, 0.6075], ["O", 0.35, 0.8404, 0.9822], ["O", 0.6286, 0.7057, 0.5676], ["O", 0.5797, 0.2818, 0.5351], ["O", 0.0499, 0.9975, 0.8848], ["O", 0.7994, 0.6943, 0.6602], ["Hf", 0.6131, 0.3943, 0.7539], ["Ta", 0.3732, 0.985, 0.5972], ["O", 0.7147, 0.233, 0.8478], ["Hf", 0.3735, 0.7684, 0.9262], ["Hf", 0.3396, 0.4474, 0.9119], ["O", 0.4312, 0.8455, 0.5792], ["O", 0.5145, 0.0626, 0.6227], ["O", 0.848, 0.3826, 0.4749], ["Ta", 0.5846, 0.1477, 0.5778], ["Ta", 0.5726, 0.0425, 0.9139], ["O", 0.6083, 0.054, 0.4662], ["O", 0.8661, 0.8335, 0.7385], ["Ta", 0.4682, 0.6813, 0.5495], ["Ta", 0.1068, 0.3686, 0.8468], ["Ta", 0.2715, 0.6066, 0.7046], ["Hf", 0.458, 0.0816, 0.8072], ["O", 0.3166, 0.3926, 0.5794], ["O", 0.5284, 0.2981, 0.619], ["O", 0.686, 0.5488, 0.7351], ["Hf", 0.7997, 0.3219, 0.5351], ["O", 0.3934, 0.9104, 0.776], ["O", 0.5421, 0.1714, 0.9506], ["O", 0.351, 0.9459, 0.4733], ["O", 0.2131, 0.8511, 0.9034], ["O", 0.1429, 0.9347, 0.7274], ["O", 0.3702, 0.6306, 0.5945], ["O", 0.0487, 0.5052, 0.8103], ["O", 0.6935, 0.8343, 0.4924], ["O", 0.1477, 0.5868, 0.5668], ["O", 0.1557, 0.459, 0.9467], ["Hf", 0.5569, 0.3312, 0.8588], ["O", 0.656, 0.5311, 0.6375], ["Ta", 0.8358, 0.9939, 0.8862], ["O", 0.9045, 0.4123, 0.9773], ["O", 0.775, 0.1786, 0.498], ["O", 0.2907, 0.0304, 0.8434], ["O", 0.6141, 0.3369, 0.6904], ["Ta", 0.1957, 0.0692, 0.8922], ["Hf", 0.4238, 0.3592, 0.5288], ["O", 0.1518, 0.6624, 0.7398], ["O", 0.3201, 0.1275, 0.7696], ["Hf", 0.9906, 0.2283, 0.768], ["O", 0.4843, 0.5196, 0.5369], ["O", 0.8871, 0.9677, 0.4849], ["O", 0.2374, 0.0657, 0.9482], ["Hf", 0.7544, 0.6307, 0.5979], ["O", 0.5087, 0.5029, 0.8912], ["O", 0.6034, 0.6095, 0.4695], ["O", 0.7357, 0.2301, 0.5899], ["O", 0.8449, 0.0539, 0.8295], ["O", 0.1267, 0.8337, 0.8187], ["O", 0.3859, 0.7254, 0.7095], ["O", 0.4375, 0.628, 0.779], ["O", 0.4018, 0.4069, 0.4667], ["Ta", 0.7718, 0.688, 0.7165], ["Ta", 0.0425, 0.6709, 0.5332], ["O", 0.4297, 0.1064, 0.5519], ["O", 0.0588, 0.6535, 0.891], ["O", 0.6562, 0.5676, 0.9805], ["O", 0.9443, 0.2823, 0.8268], ["O", 0.8366, 0.5818, 0.9259], ["Hf", 0.8481, 0.3001, 0.8826], ["O", 0.9886, 0.4116, 0.8899], ["O", 0.4342, 0.3647, 0.7336], ["O", 0.8613, 0.099, 0.7506], ["Hf", 0.1489, 0.0645, 0.6746], ["O", 0.6285, 0.7825, 0.7241], ["O", 0.1159, 0.4185, 0.6282], ["O", 0.0807, 0.1629, 0.6291], ["O", 0.0463, 0.6512, 0.9765], ["Ta", 0.6697, 0.5706, 0.918], ["O", 0.2931, 0.2455, 0.5019], ["Ta", 0.9643, 0.963, 0.7368], ["O", 0.7716, 0.4633, 0.5742], ["Hf", 0.2681, 0.2796, 0.7419], ["Hf", 0.2124, 0.9633, 0.7858], ["O", 0.1956, 0.6317, 0.6552], ["Ta", 0.0737, 0.813, 0.874], ["Ta", 0.0055, 0.3044, 0.6173], ["O", 0.5491, 0.7086, 0.9389], ["O", 0.3758, 0.7238, 0.504], ["O", 0.1549, 0.2931, 0.7937], ["O", 0.1327, 0.7844, 0.5056], ["O", 0.9075, 0.6933, 0.5668], ["O", 0.7507, 0.2867, 0.7654], ["O", 0.0569, 0.0541, 0.7845], ["O", 0.5706, 0.4635, 0.8139], ["O", 0.3756, 0.3776, 0.9708], ["O", 0.2834, 0.9838, 0.6481], ["Ta", 0.5203, 0.6308, 0.8351], ["O", 0.8744, 0.3401, 0.65], ["O", 0.978, 0.004, 0.6814], ["Ta", 0.0467, 0.525, 0.7533], ["O", 0.9132, 0.6112, 0.7385], ["O", 0.5154, 0.126, 0.8652], ["O", 0.6682, 0.6511, 0.8667], ["O", 0.5776, 0.7708, 0.8077], ["O", 0.7011, 0.3998, 0.9005], ["O", 0.1523, 0.2255, 0.8795], ["Ta", 0.4464, 0.338, 0.6704], ["Ta", 0.4887, 0.7776, 0.7567], ["O", 0.3606, 0.4797, 0.6628], ["O", 0.3276, 0.228, 0.6802], ["O", 0.8778, 0.1512, 0.9091], ["O", 0.728, 0.003, 0.9423], ["O", 0.9824, 0.3788, 0.7371], ["O", 0.9046, 0.8417, 0.8799], ["O", 0.2335, 0.003, 0.564], ["O", 0.4603, 0.9317, 0.9163], ["O", 0.1194, 0.0801, 0.4792], ["O", 0.2292, 0.4634, 0.8617], ["O", 0.3993, 0.6983, 0.8646], ["O", 0.6749, 0.0216, 0.5562], ["O", 0.2072, 0.4541, 0.7303], ["O", 0.6147, 0.0303, 0.782], ["Hf", 0.2654, 0.0708, 0.5084], ["O", 0.901, 0.8712, 0.977], ["Ta", 0.7303, 0.1402, 0.7957], ["O", 0.9601, 0.3042, 0.561], ["Ta", 0.7293, 0.9927, 0.4999], ["Ta", 0.0091, 0.5458, 0.9354], ["O", 0.0085, 0.5614, 0.4938], ["O", 0.6787, 0.9699, 0.8708], ["Hf", 0.7039, 0.3699, 0.6326], ["O", 0.1239, 0.1917, 0.7191], ["O", 0.3263, 0.605, 0.9452], ["O", 0.5415, 0.2407, 0.7968]]}, "definitions": "The barrier for holes is the channel's valence edge less the insulator's, and that for electrons is the insulator's conduction edge less the channel's. By our own rule, the glass's valence edge passes over one filled level for every 20 anions, which in oxides usually puts it 0.2 to 0.7 eV under the highest, and with nitrogen can put it further. Its conduction edge passes over up to as many empty levels that are spread over fewer than ten atoms.", "run_times": ["r²SCAN and HSE06 on the channel's crystal in our DFT code (8 atoms): 46 s on 16 vCPUs (Intel Xeon).", "melt, quench and vibrations of the glass with PET-MAD, 6 runs (99 atoms): 2,014 to 2,420 s each on 4 vCPUs (AMD EPYC).", "r²SCAN relaxation of the glass in our DFT code, 6 runs (99 atoms): 110 to 450 s each on 16 vCPUs (AMD EPYC, Intel Xeon).", "levels of the glass in our DFT code, once with HSE06 and twice with dielectric-dependent PBE0, 6 runs (99 atoms): 310 to 580 s each on 16 vCPUs (AMD EPYC, Intel Xeon).", "melt and quench of the insulator on the channel with PET-MAD, 10 runs (222 atoms): 1,087 to 1,449 s each on 16 vCPUs (AMD EPYC).", "r²SCAN relaxation of the stack in our DFT code, 10 runs (222 atoms): 251 to 593 s each on 16 vCPUs (AMD EPYC, Intel Xeon)."]}